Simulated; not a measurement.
{"material": "amorphous Si₆₂Al₃₁B₇ oxide", "family": "silicate glasses and oxynitrides", "design": {"base": "Si", "second": "B", "second_percent": 7, "third": "Al", "third_percent": 31, "fourth": null, "fourth_percent": 0, "nitrogen": 0}, "nominal_atomic_percent": {"Al": 11.03, "B": 2.49, "O": 64.41, "Si": 22.06}, "method": "The learned potential PET-MAD-S 1.6 cooled 6 melts of about 101 atoms (starting temperature 3900 to 4500 K) at 110 to 120 K/ps, with its pressure corrected to DFT's, to 45% of their starting temperature, and then to 300 K in a few ps. r²SCAN+rVV10 then relaxed each glass's atoms and volume at 0 K. Springs kept the hot anions from pairing. So fast a quench leaves more disorder than a real glass has, and the composition may really crystallise or unmix. VASP then calculated the cells in r²SCAN+rVV10 at one k-point, without spin. A learned potential proposes how the ions follow a strain or a field, and directions in which it slides are pinned. That can leave one cell's modulus a fifth too high. The moduli are Voigt's averages, an upper bound. Neighbours are counted within 1.32 times the cation's usual distance to its three nearest anions, and their means are over the cations. The mean bond length averages each kind of bond's median. The formation energy is from the elements' crystals and molecules, with no correction. The electrons' responses are plain r²SCAN's. The spectrum is of independent electrons on a finer mesh, with the empty bands raised by HSE06's shift. Tauc's line is fitted where α is 30,000 to 200,000 per cm, and no gap is given where it ends well below the cells' lowest transitions. The index is at 633 nm, from ε∞ in a finite field, with that spectrum's dispersion.", "check_against_measurements": {"summary": "Against measurements on dense films and bulk glasses of oxides and oxynitrides, this method's mean error, and its root-mean-square error in a change, were: density 1% low and 5% (45 cases); Young's modulus 18% low and 21% (29 cases); index 1% high and 3% (34 cases); dielectric constant κ 3% low and 37% (76 cases); Tauc gap 13% low and 23% (31 cases, and 1 with no value). Over amorphous materials of all sorts, they were 1% high and 2% for 50 bond lengths, and 1% high and 13% for 53 coordination numbers. No formation energy or thermal conductivity was compared.", "properties": {"density": {"bar": "met", "least_change_taken_as_resolved": "12%"}, "Young's modulus": {"bar": "missed, with an error in a change of 21% (23% among films), against a bar of 11% and 64% for predicting no change", "least_change_taken_as_resolved": "26%"}, "refractive index": {"bar": "missed, with an error in a change of 4.1% among films, against a bar of 3.5% and 19% for predicting no change", "least_change_taken_as_resolved": "7%"}, "dielectric constant κ": {"bar": "missed, with an error in a change of 37% (45% among films), against a bar of 15% and 90% for predicting no change", "least_change_taken_as_resolved": "57%"}, "Tauc gap": {"bar": "missed, with an error in a change of 23%, against a bar of 9% and 39% for predicting no change", "least_change_taken_as_resolved": "26%"}, "mean bond length": {"bar": "missed, with an error in a change of 2.7% among films, against a bar of 2% and 22% for predicting no change", "least_change_taken_as_resolved": "4%"}, "mean coordination number": {"bar": "missed, with an error in a change of 13% (15% among films), against a bar of 10% and 69% for predicting no change", "least_change_taken_as_resolved": "17%"}}}, "density_g_per_cm3": {"mean": 2.291, "standard_error": 0.04, "cells": 6}, "youngs_modulus_gpa": {"mean": 70.082, "standard_error": 3.438, "cells": 6}, "refractive_index": {"mean": 1.486, "standard_error": 0.013, "cells": 4}, "static_dielectric_constant": {"mean": 4.316, "standard_error": 0.115, "cells": 4}, "tauc_gap_ev": {"mean": 6.838, "standard_error": 0.055, "cells": 4}, "mean_coordination": {"mean": 3.953, "standard_error": 0.017, "cells": 6}, "mean_bond_length_angstrom": {"mean": 1.65, "standard_error": 0.005, "cells": 6}, "formation_energy_ev_per_atom": {"mean": -2.976, "standard_error": 0.003, "cells": 6}, "neighbours": {"Al": {"O": {"number": 4.075, "median_distance_angstrom": 1.758}}, "B": {"O": {"number": 3.0, "median_distance_angstrom": 1.363}}, "O": {"Al": {"number": 0.702, "median_distance_angstrom": 1.758}, "B": {"number": 0.116, "median_distance_angstrom": 1.363}, "Si": {"number": 1.368, "median_distance_angstrom": 1.618}}, "Si": {"O": {"number": 4.0, "median_distance_angstrom": 1.618}}}, "spectrum": {"note": "Near and below the gap it includes the defect states that so fast a quench leaves.", "photon_energy_ev": [5.8, 6.3, 6.8, 7.3, 7.8, 8.3, 8.8, 9.3, 9.8], "epsilon_2": [0.001, 0.004, 0.017, 0.048, 0.137, 0.277, 0.446, 0.64, 0.909]}, "notes_on_the_results": {"remarks": ["HSE06's highest filled and lowest empty levels at Γ, which may be a defect's, lie 6.18, 5.37, 6.07, 6.10 eV apart in the cells. It puts the six levels on each side of the gap 1.14 eV further apart, on average, than r²SCAN does.", "Tauc's line is fitted to the cells' mean r²SCAN spectrum of independent electrons, raised by that much, where α is 30,000 to 200,000 cm⁻¹. α first reaches 10,000 cm⁻¹ at 7.30 eV and 100,000 cm⁻¹ at 8.70 eV.", "The cells' own indices are 1.491, 1.463, 1.522, 1.469, and those cells' mean density is 2.266 g/cm³."]}, "run_times": ["melt and quench on the learned potential PET-MAD-S 1.6 (with VASP's single points, to correct its pressure), 6 runs (96 to 104 atoms): 4,529 to 4,949 s each on 4 vCPUs (AMD EPYC).", "r²SCAN+rVV10 relaxation in VASP, 6 runs (96 to 104 atoms): 192 to 490 s each on 16 vCPUs (AMD EPYC, Intel Xeon).", "r²SCAN response to a field in VASP, 4 runs (96 to 104 atoms): 673 to 1,254 s each on 16 vCPUs (AMD EPYC, Intel Xeon).", "r²SCAN response to a field in VASP (again, by damped steps, as the Born charges had missed their sum rule), 2 runs (101 to 104 atoms): 1,328 to 2,919 s each on 16 vCPUs (AMD EPYC).", "r²SCAN+rVV10 force constants in VASP, 4 runs (96 to 104 atoms): 456 to 947 s each on 16 vCPUs (AMD EPYC).", "r²SCAN+rVV10 elastic constants in VASP, 6 runs (96 to 104 atoms): 837 to 1,249 s each on 16 vCPUs (AMD EPYC).", "HSE06 levels in VASP, 4 runs (96 to 104 atoms): 122 to 158 s each on 16 vCPUs (AMD EPYC, Intel Xeon).", "r²SCAN optical spectrum in VASP, 4 runs (96 to 104 atoms): 316 to 712 s each on 16 vCPUs (AMD EPYC, Intel Xeon)."]}